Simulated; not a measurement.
{"material": "Pm-3n Mo₃Ga(111) on P6₃/mmc Ho(0001)", "family": "joints between two conductors", "design": {"substrate": "Ho", "film": "Mo3Ga", "fit": 1}, "method": "One abrupt interface between two stoichiometric slabs in vacuum, at 0 K, with the film strained to the substrate. Indices are on the axes of each space group's standard setting. Each crystal was relaxed beforehand in r²SCAN+rVV10 in VASP. The learned potential PET-MAD ranked its faces and endings, and with D3 chose the arrangement, and but for magnetic metals and some other magnets set the film's thinning and inner displacements and each slab's far face, which DFT holds as they are. r²SCAN+rVV10 in our DFT code (PAW, 480 eV, dipole correction) relaxed up to 6 Å on each side of the interface, and the same atoms of each slab alone, for up to three pairs of endings. The values are those of the pair with the highest work of separation less the cost of its two cuts, which is the potential's less what the bare slabs gain in DFT.", "check_against_measurements": {"summary": "The works were compared with published values for 30 pairs. The 6 pairs of solid elements, whose values rest on estimated surface energies, were 0.27 J/m² off (root mean square), but the 24 of a metal on a carbide, nitride or boride, mostly measured as liquid drops and then raised by 28% (the median by which the solid metals' calculated surface energies exceed their liquids' measured surface tensions), were 1.3 J/m² too high on average, and their differences hardly beat predicting none (1.15 against 1.26 J/m²). The work functions of 41 faces, nearly all of elements, were 0.31 eV off, and 0.11 eV too low on average. Works between other compounds, and the distance, are unchecked. About a fifth of the library was added after this comparison: most of its magnets, ordered alloys and semimetals, every crystal of over 24 atoms, and those with Pr, Nd or a noble gas.", "properties": {"work of separation": {"bar": "missed, with an error in a change of 1.18 J/m², against a bar of 0.45 and 1.44 for predicting no change", "least_change_taken_as_resolved": "1.45 J/m²"}, "contact potential": {"bar": "missed, with an error in a change of 0.41 eV, against a bar of 0.30 and 0.82 for predicting no change", "least_change_taken_as_resolved": "0.45 eV"}}}, "known_limit": "Where our DFT code holds a lanthanide's 4f shell in the core, it uses pslibrary's PAW files with an added f projector. That projector was set by agreement with VASP, so a repeat in VASP isn't wholly independent.", "warnings": ["The 4f electrons of Ho are held in the core, as for a trivalent atom, by pslibrary's PAW files with an added f projector that was set by agreement with VASP.", "Nothing tests whether the two crystals would react, or whether this interface could be grown. Other faces, endings or oxygen contents can give very different values."], "substrate": {"formula": "Ho", "space_group": "P6_3/mmc", "lattice_lengths_A": [3.595, 3.595, 5.544], "face": "(0001)", "cells_in_the_ending": 1, "outer_planes_before_relaxing": "Ho, Ho at 2.8 Å", "bare_work_function_eV": 3.36}, "film": {"formula": "Mo3Ga", "space_group": "Pm-3n", "lattice_lengths_A": [4.935, 4.935, 4.935], "face": "(111)", "cells_in_the_ending": 1, "outer_planes_before_relaxing": "Mo₃, Ga at 0.7 Å, Mo₃ at 1.4 Å, Ga at 2.1 Å", "note": "The lattice lengths are the unstrained crystal's, and the bare levels the strained film's.", "bare_work_function_eV": 4.05}, "fit": "1 cell of Mo₃Ga(111) on 4 of Ho(0001), with [01-1] along [11-20], in 44.8 Å² and 56 atoms; the film is strained by +3.0% and +3.0% in the plane and −2.4% along its normal", "values": {"work_of_separation_J_per_m2": 3.77, "shortest_distance_across_A": 2.95, "contact_potential_eV": 0.69}, "standard_errors": {"work_of_separation_J_per_m2": 0.03, "contact_potential_eV": 0.13, "shortest_distance_across_A": 0.09}, "definitions": {"work_of_separation_J_per_m2": "The energy to part the interface into two relaxed slabs, with the film still strained.", "shortest_distance_across_A": "The shortest distance between an atom of the substrate and one of the film.", "contact_potential_eV": "The film's work function less the substrate's, on the bare faces that join.", "standard_errors": "Rough allowances for tied endings, a field in a slab, charge in r²SCAN's bands or a semimetal's gap on the k-mesh. They aren't statistical, and leave out the method's own error."}, "search": ["the learned potential PET-MAD, with D3's dispersion, relaxed 32 placings of 2 pairs of endings, and has a work of separation of 3.77 J/m² for this one", "Ho ends, before relaxing and in one cell of its face, in Ho, Ho at 2.8 Å", "Mo₃Ga ends, before relaxing and in one cell of its face, in Mo₃, Ga at 0.7 Å, Mo₃ at 1.4 Å, Ga at 2.1 Å", "the potential has no spin, and was given Y in place of Ho"], "other_endings": ["in the same DFT with Mo₃Ga ending in Ga, Mo₃ at 0.7 Å, Ga at 1.4 Å, Mo₃ at 2.1 Å, which ranks 0.06 J/m² behind: contact potential +0.95 eV and work of separation 3.71 J/m² (its joined cell's furthest atom, of Ho, moved 0.48 Å)", "another pair of endings ties with the first, in this ranking or in the potential's alone, so its values could have come first"], "bonding": "shortest distance across 2.95 Å (Mo–Ho, the film's atom first); contacts within 1.17 times their covalent radii and 0.7 Å of both atoms' shortest: Mo–Ho 33.5 per nm² at 2.95–3.63 Å, Ga–Ho 6.7 per nm² at 3.11–3.12 Å", "structure": {"cell_A": [[7.189, 0.0, 0.0], [-3.595, 6.226, 0.0], [0.0, 0.0, 38.4]], "symbols": "Ho Ho Ho Ho Ho Ho Ho Ho Ho Ho Ho Ho Ho Ho Ho Ho Ho Ho Ho Ho Ga Mo Mo Mo Ga Mo Mo Mo Ga Mo Mo Mo Ga Mo Mo Mo Ga Mo Mo Mo Ga Mo Mo Mo Ga Mo Mo Mo Ga Mo Mo Mo Ga Mo Mo Mo", "substrate_atoms": 20, "positions_from_the_learned_potential_A": [[1.8, 1.02, 6.69], [0.0, 2.07, 9.44], [1.8, 1.04, 12.32], [0.07, 2.05, 15.15], [2.11, 1.05, 18.32], [0.0, 4.14, 6.69], [-1.8, 5.19, 9.44], [0.0, 4.15, 12.32], [-1.79, 5.19, 15.24], [-0.14, 3.9, 18.32], [5.39, 1.02, 6.69], [3.6, 2.07, 9.44], [5.39, 1.04, 12.32], [3.59, 2.15, 15.14], [5.4, 1.05, 17.81], [3.6, 4.14, 6.69], [1.8, 5.19, 9.44], [3.59, 4.15, 12.32], [1.75, 5.15, 15.15], [3.44, 4.42, 18.31], [-1.79, 5.2, 31.71], [3.54, 3.02, 30.94], [1.05, 4.67, 30.94], [0.86, 1.69, 30.94], [5.4, 1.05, 30.46], [3.55, 5.11, 29.8], [-0.78, 3.65, 29.8], [2.66, 0.63, 29.8], [1.81, 3.13, 28.91], [0.01, 1.06, 28.39], [4.5, 2.6, 28.39], [0.92, 5.72, 28.39], [-1.78, 5.2, 27.72], [-0.03, 3.12, 26.97], [2.73, 1.54, 26.97], [2.73, 4.72, 26.96], [5.4, 1.05, 26.29], [0.02, 5.2, 25.59], [0.91, 0.54, 25.59], [4.5, 3.64, 25.59], [1.81, 3.13, 24.91], [3.57, 1.04, 24.22], [2.74, 5.69, 24.21], [-0.87, 2.64, 24.21], [-1.78, 5.2, 23.5], [3.6, 3.14, 22.8], [0.9, 4.67, 22.8], [0.93, 1.57, 22.8], [5.41, 1.05, 22.28], [3.6, 5.25, 21.42], [-0.92, 3.61, 21.42], [2.76, 0.52, 21.42], [1.81, 3.13, 20.64], [-0.1, 1.25, 20.26], [4.39, 2.41, 20.26], [1.14, 5.72, 20.26]], "relaxed_positions_A": [[1.8, 1.02, 6.69], [0.0, 2.07, 9.44], [1.8, 1.04, 12.32], [0.08, 2.05, 15.07], [2.12, 1.05, 18.15], [0.0, 4.14, 6.69], [-1.8, 5.19, 9.44], [0.0, 4.15, 12.32], [-1.79, 5.19, 15.13], [-0.14, 3.89, 18.15], [5.39, 1.02, 6.69], [3.6, 2.07, 9.44], [5.39, 1.04, 12.32], [3.59, 2.15, 15.07], [5.4, 1.05, 17.62], [3.6, 4.14, 6.69], [1.8, 5.19, 9.44], [3.59, 4.15, 12.32], [1.74, 5.14, 15.07], [3.44, 4.43, 18.15], [-1.79, 5.2, 31.51], [3.53, 3.01, 30.74], [1.04, 4.67, 30.74], [0.85, 1.68, 30.74], [5.4, 1.05, 30.26], [3.54, 5.1, 29.6], [-0.78, 3.64, 29.6], [2.65, 0.62, 29.6], [1.81, 3.12, 28.71], [0.0, 1.06, 28.19], [4.5, 2.59, 28.19], [0.92, 5.72, 28.19], [-1.79, 5.2, 27.51], [-0.03, 3.12, 26.76], [2.73, 1.53, 26.76], [2.72, 4.72, 26.76], [5.4, 1.05, 26.08], [0.02, 5.2, 25.39], [0.9, 0.54, 25.39], [4.5, 3.63, 25.39], [1.81, 3.12, 24.71], [3.55, 1.04, 24.01], [2.74, 5.67, 24.01], [-0.87, 2.65, 24.01], [-1.79, 5.2, 23.29], [3.6, 3.14, 22.6], [0.9, 4.66, 22.6], [0.92, 1.56, 22.6], [5.4, 1.05, 22.12], [3.6, 5.25, 21.17], [-0.94, 3.6, 21.17], [2.76, 0.51, 21.17], [1.81, 3.12, 20.45], [-0.11, 1.28, 20.07], [4.36, 2.38, 20.07], [1.17, 5.71, 20.07]], "largest_force_eV_per_A": 0.024}, "run_times": ["structure search with the learned potential PET-MAD and D3 (56 atoms): 145 s on 16 vCPUs (AMD EPYC).", "r²SCAN+rVV10 relaxation of a slab in our DFT code, 5 runs (20 to 56 atoms): 49 to 535 s each on 16 vCPUs (AMD EPYC, Intel Xeon).", "r²SCAN+rVV10 single point of a slab in our DFT code, 5 runs (20 to 56 atoms): 28 to 423 s each on 16 vCPUs (AMD EPYC, Intel Xeon)."]}